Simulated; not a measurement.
{"formula": "RhIrTaO6", "space_group": "P4_2nm", "property": "plasma frequency and Fermi velocity", "method": {"name": "r²SCAN", "program": "The DFT code and BoltzTraP2 26.3.1", "known_error": "In our tests on 28 metals, its plasma frequencies missed the measured ones by 13% in the median and were mostly too high, most of all in the magnets Fe and FeSn, at 1.7 and 2.6 times the measured."}, "notes": ["BoltzTraP2 interpolated the bands from 1680 irreducible k-points. The sums over the Fermi surface are at 300 K, without spin–orbit coupling. The plasma frequency is Drude's, unscreened. All electrons are taken to have one mean free path λ, which isn't calculated. Correlations that make electrons heavier are left out.", "These are the figures of the magnetic order that is given, and can change much with that order.", "The remaining notes are on the crystal's structure and ground state.", "Without a U, r²SCAN can turn an insulating oxide or halide with moments into a metal.", "The magnetic orders were compared without spin–orbit coupling, which is strong on Ir, and can change which is lowest.", "r²SCAN can give a metal moments that are too large, or that the real one lacks, and can choose the wrong order."], "caution": "Some of these results are doubtful; see the notes after them.", "structure": {"cell": {"a": 4.646, "c": 9.204}, "sites": [["Rh", "2a", 0, 0, 0], ["Ir", "2a", 0, 0, 0.3383], ["Ta", "2a", 0, 0, 0.6692], ["O", "4c", 0.1951, 0.1951, 0.1707], ["O", "4c", 0.1965, 0.1965, 0.5077], ["O", "4c", 0.2016, 0.2016, 0.8302]], "relaxed_in": "r²SCAN", "starting_structure": "a calculated one from the Alexandria database"}, "values": {"plasma_frequency_eV": 0.31, "rms_fermi_velocity_1e5_m_per_s": 1.61, "resistivity_times_mean_free_path_1e-16_ohm_m2": null, "lowest_plasma_frequency_eV": 0.2, "highest_plasma_frequency_eV": 0.35, "resistivity_times_mean_free_path_along_best_axis_1e-16_ohm_m2": 914, "resistivity_times_mean_free_path_along_worst_axis_1e-16_ohm_m2": null, "spin_polarisation_of_current_percent": -71}, "ground_state": {"method": "r²SCAN", "program": "dft", "energy_above_hull_meV_per_atom": 45, "magnetic_order": "ferromagnetic"}, "notes_on_the_results": {"notes": ["The plasma frequency is 0.35 eV in the ab plane and 0.20 along c, with a root mean square of 0.31.", "The resistivity times λ is 914 × 10⁻¹⁶ Ω m² in the ab plane and 1500 along c, with a harmonic mean of 1000. A product of over 999 isn't given as a value, since it is only rough, and the k-mesh's noise can make it far too low.", "The mean plasma frequency is 0.12 eV for the majority spin and 0.28 eV for the minority spin, which add in squares. In these sums the two spins have 0.01 and 0.01 states per eV and atom, with root-mean-square velocities of 0.81 and 2.28 × 10⁵ m/s. With one relaxation time, the current's spin polarisation is 71%, in favour of the minority spin.", "In this method it has few carriers, whose number rests on a slight overlap of the bands, so these figures are only rough.", "The remaining notes are on the crystal's structure and ground state.", "Spin–orbit coupling takes the ground state's density of states at the Fermi level from 0.04 to 0.01 per eV per atom."]}, "run_times": {"this_property": ["r²SCAN single point with band energies, 11 runs (18 atoms, 512 k-points, spin-polarised): from 31 s (bands at 50 k-points) to 3.9 min (bands at 320 k-points) on 16 vCPUs, summing to 16 min.", "BoltzTraP2, band interpolation and Boltzmann transport, 5 runs (18 atoms, 7 bands): from 3 s (50 irreducible k-points) to 20 s (1,680 irreducible k-points) on 4 vCPUs (AMD EPYC), summing to 34 s.", "Together these used 4.2 vCPU-hours."]}}